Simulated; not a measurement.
{"formula": "Hf2N2S", "space_group": "P-3m1", "property": "point defect", "of": {"defect": "Si on N's site"}, "method": {"name": "r²SCAN supercell at one k-point, searched from several starting structures in PBEsol, corrected for its size, and set against HSE06's band edges", "program": "VASP 6.6.1, with our DFT code for the band edges and the permittivity, and pydefect 0.10.1 for the correction", "known_error": "Twenty-four acceptors' levels were 0.26 eV from measured ones on average, and mostly too deep; formation energies were 0.5 eV off for Schottky and Frenkel pairs, nearly all in halides, and a like calculation of neutral oxygen vacancies was 0.8 eV off."}, "notes": ["Charges from +3 to −1 were calculated, in a supercell of 60 atoms whose images lie 9.6 Å apart. There, at one mean-value k-point, away from Γ, VASP relaxed 16 defect structures with PBEsol, and then, with r²SCAN, the best at each charge that the defect held. A relaxation stops, often at its first step in the second functional, once it is predicted to gain under 4 meV more in the first or 8 meV in the second, and that gain is counted. One that runs out of steps may have up to 50 meV left. The size correction (after Kumagai and Oba) uses a static permittivity of 21 to 25 by axis.", "N₂ is taken as no richer than at 1000 K and 1 bar, and all else is at 0 K.", "The remaining notes are on the crystal's structure and ground state.", "A real form can lie above another if it is made at high pressure or temperature. DFT can also misrank two forms, as r²SCAN puts rutile above anatase, and hcp Co above bcc.", "The gap in r²SCAN is typically 20 to 30% too narrow, by our tests."], "caution": "Some of these results are doubtful; see the notes after them.", "values": {"host_band_gap_eV": 1.76, "stable_charges": [3, 2, 1, 0, -1], "further_charges_may_be_stable": true, "transition_levels": [{"charges": "+3/+2", "above_valence_band_eV": 1.13, "below_conduction_band_eV": 0.63}, {"charges": "+2/+1", "above_valence_band_eV": 1.17, "below_conduction_band_eV": 0.59}, {"charges": "+1/0", "above_valence_band_eV": 1.44, "below_conduction_band_eV": 0.33}, {"charges": "0/-1", "above_valence_band_eV": 1.59, "below_conduction_band_eV": 0.17}], "formation_energy_with_fermi_level_at_valence_band_top_eV": {"+3": 1.61, "+2": 2.74, "+1": 3.91, "0": 5.35, "-1": 6.94}, "formation_energy_with_fermi_level_in_mid_gap_eV": null, "growth_for_these_energies": {"favours_the_defect": "most", "chemical_potentials_from_elements_at_0_K_eV": {"Si": -0.03, "N": -2.23}, "in_equilibrium_with": ["solid HfSi from the Materials Project", "solid HfSiS from the Materials Project"]}, "unpaired_electrons": {"+3": 0, "+2": 1, "+1": 0, "0": 1, "-1": 0}, "capture_of_a_carrier": {"charge_before": -1, "captures": "hole", "zero_phonon_line_eV": 1.59, "relaxation_energy_eV": 0.46, "mean_phonon_energy_meV": 45, "huang_rhys_factor": 10.2, "classical_barrier_to_nonradiative_capture_eV": 0.71, "emission_peak_if_radiative_eV": 1.14, "emission_width_at_300_K_eV": 0.4}}, "structure": {"cell": {"a": 3.579, "c": 6.418}, "sites": [["Hf", "2d", "1/3", "2/3", 0.2966], ["N", "2d", "1/3", "2/3", 0.6342], ["S", "1a", 0, 0, 0]], "relaxed_in": "r²SCAN", "starting_structure": "a calculated one from the Materials Project"}, "ground_state": {"method": "r²SCAN", "program": "our DFT code", "energy_above_hull_meV_per_atom": 15, "magnetic_order": "none"}, "notes_on_the_results": {"notes": ["Aligned by the mean electrostatic potential, HSE06's valence-band top lies 0.36 eV below r²SCAN's, and its conduction-band bottom 0.21 eV above r²SCAN's, whose gap is 1.20 eV with the supercell's settings. These values leave out spin–orbit coupling, which hardly changes the ground state's gap. Unless it is said below, a deep level stays put while those edges move, so its depth changes by that edge's shift.", "At a charge of −1, it has 4 Hf at 2.39 to 2.51 Å, where N had 4 Hf at 2.11 to 2.17 Å, and lies 0.3 Å off the site. At a charge of 0, with one unpaired electron and 55% of the atoms' spin on one Hf and one Si, it has 4 Hf at 2.43 to 2.64 Å and 3 S at 2.87 to 2.90 Å, where N had 4 Hf at 2.11 to 2.17 Å, and lies 0.4 Å off the site. At a charge of +1, it has 1 N at 1.88 Å, where N had 4 Hf at 2.11 to 2.17 Å (of which 4 Hf are now 2.37 to 2.56 Å away), and lies 0.4 Å off the site. At a charge of +2, with one unpaired electron and 63% of the atoms' spin on three Hf, it has 2 N at 1.85 Å, where N had 4 Hf at 2.11 to 2.17 Å (of which 4 Hf are now 2.47 to 2.71 Å away), and lies 0.7 Å off the site, and one Hf atom has moved 0.8 Å away from the defect's site. At a charge of +3, it has 2 N at 1.79 Å, where N had 4 Hf at 2.11 to 2.17 Å (of which 4 Hf are now 2.45 to 2.87 Å away), and lies 0.9 Å off the site, and one Hf atom has moved 0.8 Å away from the defect's site.", "At a charge of −1 the defect can capture a hole from the valence-band top, which frees 1.59 eV. The atoms then move, by 1.9 amu^½ Å in mass-weighted distance, and give 0.46 eV to phonons, so the emission peaks at 1.14 eV. Of that relaxation, 0.16 eV is the correction for the cell's size, mostly for the ions' polarisation beyond it. The motion and its forces are only those within the cell. By the forces that set off that motion, the phonons' mean energy is 45 meV, and so the Huang–Rhys factor is 10. That makes the band 0.34 eV wide at half its height in the cold, and 0.40 eV at 300 K. The two states' parabolas cross 0.71 eV up, which is the classical barrier to capture without light. Any error in HSE06's gap passes into these energies. Stiff modes rule the phonons' mean energy, so the Huang–Rhys factor is a lower bound. In our tests in GaN, this method's emission peaks were 0.15 to 0.9 eV too low.", "These numbers aren't settled, and are only for information. In mid-gap the formation energy came out at 4.26 eV.", "The level (0/−1) lies inside r²SCAN's own conduction band, and would leave the gap if it moved with that edge to HSE06's. The charges +2 and 0 are stable by 0.08 eV at most, which is within this method's error, so they may not all be stable. No charge more positive than +3 was calculated, though it may reach one, so a level may be missing, and the formation energy too high. Only the nearest neighbours are listed, so longer bonds may be left out.", "The remaining notes are on the crystal's structure and ground state.", "The crystal lies 15 meV per atom above another structure of this formula, one built by analogy with a form of Zr₂N₂S, in space group P6_3/mmc."]}, "run_times": {"this_property": ["Our DFT code, r²SCAN single point (5 atoms, 196 k-points): 5 s on 4 vCPUs (AMD EPYC).", "Our DFT code, HSE06 single point (5 atoms, 243 k-points): 13 s on 16 vCPUs (AMD EPYC).", "Our DFT code, r²SCAN single point with band energies (5 atoms, 320 k-points, bands at 4 k-points): 5 s on 4 vCPUs (AMD EPYC).", "Our DFT code, r²SCAN DFPT Γ-point phonons, permittivity and Born charges with their ground state (5 atoms, 243 k-points, further k-points of its own for the field's response): 32 s on 4 vCPUs (AMD EPYC).", "pydefect, finite-size charge corrections, 21 runs: 2 to 4 s each on 4 vCPUs, summing to 51 s.", "Its runs, timed or not, include those on the perfect crystal, and any on an element, but not those behind its hull of competing phases."]}}